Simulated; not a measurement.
{"formula": "V3Si0.5Ga0.5", "space_group": "Pm-3n", "property": "random alloy", "of": {"alloy": "V3Si1-xGax", "x": 0.5}, "method": {"name": "r²SCAN on a special quasirandom cell of 64 atoms, at 0 K and without the entropy of mixing", "program": "The DFT code, and icet 4.0 for the arrangement", "known_error": "We have no test on such alloys, and in our tests on eight alloys of two metals, the mixing energy missed the measured or fitted one by 17 meV per atom on average, and by 48 in Cu–Au."}, "notes": ["In our tests on metals, r²SCAN made strong magnets' moments 14% too large on average, and gave moments to many that have no magnetic order, which can also shift a mixing energy.", "The distances are means over each shared site's 12 nearest atoms.", "The formation energy is relative to bcc V, α-Ga and diamond Si."], "caution": "Some of these results are doubtful; see the notes after them.", "structure": {"cell": {"a": 4.733}, "sites": [["V", "6c", 0.25, 0, 0.5], [{"Si": 0.5, "Ga": 0.5}, "2a", 0, 0, 0]], "relaxed_in": "r²SCAN", "starting_structure": "one between the relaxed V3Si and V3Ga, both begun in the structure of V3Si, which is a measured one from the Crystallography Open Database"}, "values": {"mixing_energy_meV_per_atom": 5.7, "interaction_parameter_eV_per_shared_site": 0.092, "formation_energy_eV_per_atom": -0.373, "net_spin_moment_μB_per_atom": 0.0, "mean_sizes_of_spin_moments_in_atomic_spheres_μB": {"V": 0.54}, "density_g_per_cm3": 6.32, "volume_Å3_per_atom": 13.25, "volume_above_vegards_law_percent": -0.9, "mean_nearest_neighbour_distances_Å": {"V–Si": 2.62, "V–Ga": 2.67}}, "ground_state": {"method": "r²SCAN", "program": "dft", "energy_above_hull_meV_per_atom": 20}, "notes_on_the_results": {"notes": ["Those differ slightly, which adds to the error of any difference between the runs, and can by itself fail a check.", "Among measured and predicted phases the hull is of V3Ga (Fm-3m) and V3Si (Pm-3n), and lies 14 meV per atom below the end members in this structure, from which the mixing energy is taken.", "The mixing energy takes the end members on the cell's own k-points, and would be 5.7 meV per atom with them on their usual meshes. In our tests on small cells of metals, the k-points left errors of up to 4 meV per atom in the mixing energy.", "The cell's spins were started in the ferromagnetic order that was found for V3Si. Another cell, which was started in V3Ga's order, gave a mixing energy of 5.7 meV per atom, at x = 0.5. No other start was tried, so a lower state may exist, and a real alloy's spins may be disordered. The mixing energy is taken from each end member's own lowest state, which for V3Ga is antiferromagnetic.", "V3Si has no spin on some or all of the sites of V, whose spins were started in both directions, which needn't be their own order.", "Of its spins, 22 of the 43 on V ended against the net moment, and 22 of the 43 on V had turned over.", "The structure is the supercell's average, in V3Si's symmetry, and the atoms lie up to 0.09 Å from its sites. A learned potential took the relaxation's first steps, and DFT finished it.", "Another structure of this formula, one from the Materials Project in space group Pm-3, lies 6 meV per atom above the crystal."]}, "run_times": {"this_property": ["r²SCAN single point, 11 runs (8 atoms): from 5 s (500 k-points, light settings) to 45 s (500 k-points, spin-polarised, light settings) on 4 vCPUs, summing to 2.8 min.", "r²SCAN single point, 3 runs (16 atoms, spin-polarised, light settings): from 6 s (6×6×6 k-mesh) to 16 s (250 k-points) on 16 vCPUs (AMD EPYC), summing to 32 s.", "r²SCAN relaxation (8 atoms, 500 k-points, spin-polarised, 4 steps): 4 s on 16 vCPUs (AMD EPYC).", "r²SCAN single point with band energies, 2 runs (8 atoms, 864 k-points, bands at 85 k-points, spin-polarised): 16 to 19 s each on 4 vCPUs (AMD EPYC).", "The learned potential PET-OMat, first guess at the structure, which DFT may not use (8 atoms): 7 s on 4 vCPUs (AMD EPYC).", "r²SCAN single point, 13 runs (8 atoms): from 5 s (500 k-points, light settings) to 78 s (1,200 k-points, spin-polarised) on 4 vCPUs (AMD EPYC), summing to 4.1 min.", "r²SCAN single point, 10 runs (spin-polarised): from 9 s (16 atoms, 6×6×6 k-mesh, light settings) to 20 min (64 atoms, 150 k-points) on 16 vCPUs (AMD EPYC), summing to 43 min.", "r²SCAN relaxation, 6 runs (spin-polarised): from 10 s (8 atoms, 500 k-points, 4 steps) to 20 min (64 atoms, 4×4×4 k-mesh, 5 steps) on 16 vCPUs (AMD EPYC), summing to 35 min.", "r²SCAN single point (8 atoms, 500 k-points, spin-polarised, light settings): 2.3 min on 4 vCPUs (AMD EPYC).", "r²SCAN single point with band energies (8 atoms, 864 k-points, bands at 213 k-points, spin-polarised): 23 s on 16 vCPUs (AMD EPYC).", "The learned potential PET-OMat, relaxations of the shaken end members, with the choice of their supercell, 2 runs (64 atoms): 68 to 70 s each on 4 vCPUs (AMD EPYC).", "icet and the learned potential PET-OMat, search for a special quasirandom structure, and its relaxation to start DFT from, 2 runs (64 atoms): 39 to 40 s each on 4 vCPUs (AMD EPYC).", "Together these used 22 vCPU-hours.", "Its runs, timed or not, include those on its pure end members."]}}